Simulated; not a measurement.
{"formula": "C10H10CoF6O5", "space_group": "P-1", "property": "magnetic ground state among collinear orders", "method": {"name": "r²SCAN+rVV10", "program": "dft", "known_error": "On insulators without a U in our tests, it told rightly whether a magnet has a net moment or is an antiferromagnet in 124 of 135, missed measured ordered moments by 0.4 μB on average, and gave an order to 9 of 22 that really have none. Its competing phases and elements may have used any of our builds. Put on one zero, their energies agreed within 0.13 meV per atom in nine of ten, but about one magnetic run in fifty ended in another state."}, "notes": ["The moments are spins alone, and a site's is that within a sphere whose radius is about 0.4 of its atom's shortest bond.", "A label such as O2 counts that element's sites, in the structure's order.", "Without a U, the gap in r²SCAN+rVV10 of a compound with moments on an open d shell can be several times too narrow."], "caution": "Some of these results are doubtful; see the notes after them.", "values": {"magnetic_order": "antiferromagnetic", "kind_of_order_is_decided_in_this_method": true, "net_moment_μB_per_formula_unit": 0.0, "site_moments_μB": {"Co": [2.58, -2.58], "O2": [0.03, -0.03], "O4": [0.04, -0.04], "O5": [0.04, -0.04]}, "list_of_orders": [{"order": "spins opposed in all of the Co–Co pairs at 3.13 Å, none at 4.91 Å, none at 8.89 Å and none at 9.12 Å", "energy_meV_per_magnetic_atom": -0.7}, {"order": "spins opposed in all of the Co–Co pairs at 3.13 Å, none at 4.91 Å, none at 8.89 Å and all at 9.12 Å", "energy_meV_per_magnetic_atom": -0.7}, {"order": "spins opposed in all of the Co–Co pairs at 3.13 Å, all at 4.91 Å, all at 8.89 Å and none at 9.12 Å", "energy_meV_per_magnetic_atom": -0.7}, {"order": "the ground state's order (spins opposed in all of the Co–Co pairs at 3.13 Å, all at 4.91 Å, all at 8.89 Å and all at 9.12 Å)", "energy_meV_per_magnetic_atom": -0.7}, {"order": "parallel spins", "energy_meV_per_magnetic_atom": 0}]}, "structure": {"cell": {"a": 7.475, "b": 9.386, "c": 9.277, "alpha": 94.72, "beta": 91.36, "gamma": 93.31}, "sites": [["Co", "2i", 0.1931, 0.0662, 0.0478], ["H", "2i", 0.0781, 0.837, 0.4422], ["H", "2i", 0.1192, 0.0163, 0.3978], ["H", "2i", 0.1919, 0.2612, 0.6363], ["H", "2i", 0.2252, 0.879, 0.3013], ["H", "2i", 0.2024, 0.7954, 0.954], ["H", "2i", 0.3236, 0.4261, 0.3723], ["H", "2i", 0.4054, 0.8375, 0.0129], ["H", "2i", 0.3859, 0.6959, 0.2277], ["H", "2i", 0.4458, 0.3997, 0.69], ["H", "2i", 0.4978, 0.5666, 0.1229], ["C", "2i", 0.0284, 0.4761, 0.2272], ["C", "2i", 0.0497, 0.1127, 0.7561], ["C", "2i", 0.1008, 0.9046, 0.3539], ["C", "2i", 0.1327, 0.3397, 0.2095], ["C", "2i", 0.1969, 0.2056, 0.7336], ["C", "2i", 0.287, 0.3352, 0.2963], ["C", "2i", 0.3473, 0.2384, 0.8256], ["C", "2i", 0.3958, 0.2182, 0.2895], ["C", "2i", 0.4375, 0.7731, 0.6093], ["C", "2i", 0.4845, 0.3505, 0.7871], ["O", "2i", 0.0327, 0.0409, 0.8677], ["O", "2i", 0.0695, 0.2486, 0.1119], ["O", "2i", 0.2791, 0.8627, 0.0154], ["O", "2i", 0.3722, 0.101, 0.2151], ["O", "2i", 0.377, 0.1812, 0.9434], ["F", "2i", 0.049, 0.5437, 0.3603], ["F", "2i", 0.0859, 0.5685, 0.1324], ["F", "2i", 0.1475, 0.5537, 0.7995], ["F", "2i", 0.2967, 0.8257, 0.6776], ["F", "2i", 0.3879, 0.6382, 0.5556], ["F", "2i", 0.4699, 0.8506, 0.4963]], "relaxed_in": "r²SCAN+rVV10", "starting_structure": "a measured one from the Crystallography Open Database"}, "ground_state": {"method": "r²SCAN+rVV10", "program": "dft", "energy_above_hull_meV_per_atom": 258}, "notes_on_the_results": {"notes": ["By their coarse meshes of k-points, the list's energies can be several meV off.", "Some of its opposed spins lie within one molecule or ion, so they may only be paired there, with no long-range order.", "Its volume ends 7% smaller than in the measured structure from which it began. The calculation leaves out thermal and zero-point expansion.", "Spins are opposed in all of the Co–Co pairs at 3.15 Å. The spins form alternating (100) layers, 2.9 to 4.6 Å apart.", "This is the lowest state found from 17 collinear starts. The list's distances and energies, per Co, are from rougher runs with fewer k-points, on the structure relaxed from parallel spins. With the two compared states relaxed and with the full k-points, this state lies 1.3 meV per Co below parallel spins. The list leaves out further states, from −0.7 up."]}}